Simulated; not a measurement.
{"layers_of": "C6H6", "formula": "C6H6", "series": "Only the coverage changes.", "abbreviations": {"C6H6": "benzene, C6H6"}, "face": "tetragonal WSi₂(112)", "about": "Part of a network of reactions for the thermal atomic layer deposition of WSi2 on itself. The slab was cut from the crystal at rev-vdW-DF2's lattice (a = 3.226, c = 7.858 Å), and is 8.4 Å thick, with its lowest 57% of atoms held and Si outermost. In rev-vdW-DF2 it had the lowest surface energy of 19 endings of 9 low-index faces that aren't polar, each in its smallest cell, at chemical potentials midway between those of the film's equilibria with its two neighbouring solids. In rev-vdW-DF2's tests of this slab with Cl, CO and an adatom, a finer k-mesh than the energies' moved an energy of adsorption by up to 0.005 eV (0.3%), a wider cell (where the site was the same) by 0.04 eV (2.4%), and more held layers by 0.09 eV (5.5%), where the percentages are of those energies' mean size. Its outer atoms shift off their symmetric places, in patterns that lie within 0.02 eV a cell of one another. The film is taken to be this form of the crystal, though it may grow in another, or be amorphous.", "method": "Plane-wave PAW DFT in our DFT code. rev-vdW-DF2 made the structures and vibrations, from starts that learned potentials proposed, and r²SCAN+rVV10, optB88-vdW and RPBE are single points on those structures. optB88-vdW is close kin to rev-vdW-DF2, so their agreement shows little. RPBE has no dispersion, so it binds large fragments too weakly, to the slab and to each other. A star marks what is adsorbed. Energies are electronic, with no zero-point energy unless they say so. PET-MAD ran with D3 dispersion. The slab is W24Si60, with its lowest 48 atoms held, in a cell of 1.24 nm² by 27.5 Å, with a dipole correction. Its k-mesh is 2×2 shifted for structures and 3×3 for energies, which are extrapolated from a Gaussian smearing of 0.2 eV. Each energy had a search for lower electronic states. rev-vdW-DF2's also tested for a magnet, and the other methods have spin only where it found one. Each layer is the lowest that was found with every copy whole and touching the slab, and with no atom of the slab over about 1.8 Å from its site. It has to repeat with the cell, so an order that doesn't fit is missed. Copies may not come within bonding distance, of about 1.25 single bonds, except by metal, Si or B atoms, or as bare P. Nothing here tests a layer against breaking up, or against a compound of the film. The cell holds only a few copies, and some counts can't pack evenly in it. So where the binding jumps, and by how much, depends on the cell as well as on the ligand. ", "known_errors": ["Against 9 binding energies of H, O and small molecules on Ru, Rh and Ir, derived from measurements, the mean absolute error was 0.33 eV (29% of the mean size) in rev-vdW-DF2, 0.49 (43%) in r²SCAN+rVV10, 0.33 (29%) in optB88-vdW and 0.29 (25%) in RPBE. In rev-vdW-DF2, all of them were too strong. RPBE's error is mostly that of NH₃ and two alkanes, which it binds too weakly or not at all. In rev-vdW-DF2, 7 differences between them of over 0.2 eV (0.61 on average) were 25% off, and 100% had the right sign. So rev-vdW-DF2 missed our pass mark (0.2 eV and 25%, with differences under 50% off and 85% right in sign). Trends between faces are barely tested. No measured case had a halogen, a precursor or a large ligand, or was on Mo or a compound.", "Against the 7 densest layers seen in vacuum on Ru and Rh, the mean absolute error was 0.10 of a layer (17% of the mean size) in rev-vdW-DF2, 0.14 (23%) in r²SCAN+rVV10, 0.10 (17%) in optB88-vdW and 0.08 (14%) in RPBE. Ours end where one more molecule binds by under 30 kT, partly at assumed temperatures, and Cl's and Br's were 56% and 31% too dense in rev-vdW-DF2, though slow sticking may limit the measured ones. Against 2 measured falls of binding with coverage on Ru, the mean absolute error was 0.18 eV (41% of the mean size) in rev-vdW-DF2, 0.15 (34%) in r²SCAN+rVV10, 0.18 (40%) in optB88-vdW and 0.07 (16%) in RPBE. So rev-vdW-DF2 met our pass mark (20% in the layers, and 0.2 eV and 50% in the falls). No measured case was of a large ligand, or on Mo or a compound.", "For 42 random fragments and faces, a search twice as long from another seed differed by 0.010 eV a copy on average over 216 counts (4% of their mean change with coverage), and 0.24 at worst, where no atom of the slab had moved by over 0.8 Å. Where one had, it was 0.037 eV a copy on average over 69 counts (11% of their mean change with coverage), and 0.23 at worst.", "In 54 random cases with no spin in the narrower cells, VASP's r²SCAN+rVV10 gave the changes in a copy's mean energy with coverage within 0.011 eV of this program's on average (2.4% of their mean size), and 0.05 eV at worst."], "search": "At each count the learned potential PET-MAD began 80 to 96 relaxations, of ordered and random arrangements and of changes to the lowest. Another learned potential also ranked the lowest, with short anneals. DFT relaxed up to 5 of each count, and a lower one may exist.", "reaction": "C6H6(g) → C6H6*", "how_to_read": "A further copy's energy is the mean for those added since the row before. Structures have z from the clean slab's highest atom, and leave out H. Distances between copies leave out H.", "clean_face_in_rev-vdW-DF2": {"sides_Å": [[12.88, 0.0], [-3.26, 9.66]], "repeats_of_its_smallest_cell": 6, "work_function_eV": 4.63, "highest_atoms_Å": "Si 4.67 4.68 -1.62; Si 7.90 1.46 -1.62; Si 11.11 4.68 -1.62; Si 1.46 1.46 -1.62; Si 1.44 7.89 -1.62; Si 7.88 7.90 -1.62; W 7.12 3.92 -1.21; W 10.36 0.70 -1.21; W 0.68 3.92 -1.21; W 3.92 0.70 -1.21; W 3.89 7.14 -1.21; W 10.33 7.14 -1.21; Si 6.29 6.27 -0.50; Si 9.53 3.05 -0.50; Si -0.15 6.27 -0.50; Si 3.09 3.05 -0.50; Si 3.06 9.49 -0.50; Si 9.50 9.49 -0.50; Si 5.70 2.22 0.00; Si 5.67 8.66 0.00; Si 12.14 2.22 0.00; Si -0.76 8.66 0.00; Si 2.47 5.44 0.00; Si 8.91 5.44 0.00"}, "layers": [{"copies": 1, "per_nm²": 0.8, "each_further_copy_eV": {"rev-vdW-DF2": -0.99, "r²SCAN+rVV10": -1.11, "optB88-vdW": -0.99, "RPBE": 0.12, "range": "1.23 eV, 153% of their mean size (0.12 eV without RPBE)", "signs": "differ, but only by RPBE's"}, "in_rev-vdW-DF2": {"copies_by_their_bonds": {"C to 1 Si (×2)": 1}, "bonds_to_the_slab_Å": {"C–Si": "2.01 to 2.02"}, "mean_bader_charge_e": -1.01, "work_function_eV": 4.27, "largest_move_of_a_slab_atom_Å": 0.43, "structure_Å": "C 11.40 9.32 2.06; C 11.71 10.76 2.30; C 10.76 11.72 2.30; C 9.32 11.41 2.07; C 9.01 9.98 2.29; C 9.96 9.02 2.28"}}, {"copies": 2, "per_nm²": 1.6, "each_further_copy_eV": {"rev-vdW-DF2": -0.81, "r²SCAN+rVV10": -0.87, "optB88-vdW": -0.84, "RPBE": 0.44, "range": "1.31 eV, 177% of their mean size (0.06 eV without RPBE)", "signs": "differ, but only by RPBE's"}, "mean_of_all_copies_eV": {"rev-vdW-DF2": -0.9, "r²SCAN+rVV10": -0.99, "optB88-vdW": -0.92, "RPBE": 0.28}, "in_rev-vdW-DF2": {"copies_by_their_bonds": {"C to 1 Si (×2)": 2}, "bonds_to_the_slab_Å": {"C–Si": "2.02"}, "to_the_nearest_other_copy_Å": "3.86", "mean_bader_charge_e": -1.02, "work_function_eV": 4.16, "largest_move_of_a_slab_atom_Å": 0.52, "structure_Å": "C 1.74 -0.25 2.07; C 2.01 1.19 2.31; C 1.03 2.12 2.31; C -0.39 1.78 2.06; C -0.66 0.34 2.28; C 0.32 -0.60 2.29; C 8.18 -0.25 2.07; C 8.45 1.19 2.31; C 7.47 2.12 2.31; C 6.05 1.78 2.06; C 5.78 0.34 2.28; C 6.76 -0.60 2.29"}}], "denser_layers": "With 3 copies DFT's relaxations left no such layer: a copy rose out of contact with the slab (3 starts). So the last row is where the search ended, and a real layer may saturate before or after it.", "whether_the_methods_agree_on_further_copies": {"margin_eV": 0.05, "on_each_member's_sign": {"agree": 0, "disagree": 2}, "on_each_pair's_order": {"agree": 1, "disagree": 0}}, "run_times": ["a search for a fragment's layers with the learned potential PET-MAD (156 atoms): 3,366 s on 16 vCPUs (AMD EPYC).", "anneals by molecular dynamics, and relaxations with a learned potential, and not DFT, 4 runs (96 to 132 atoms): 86 to 124 s each on one shared H100.", "relaxations with a learned potential, and not DFT, 4 runs (96 to 132 atoms): 1 to 2 s each on one shared H100.", "rev-vdW-DF2 relaxation of a slab in our DFT code, 15 runs (84 to 132 atoms): 26 to 1,429 s each on 16 vCPUs (AMD EPYC, Intel Xeon).", "rev-vdW-DF2 single point on a slab in our DFT code, with a search for lower electronic states, 4 runs (84 to 108 atoms): 15 to 378 s each on 16 vCPUs (AMD EPYC, Intel Xeon).", "r²SCAN+rVV10 single point on a slab in our DFT code, with a search for lower electronic states, 3 runs (84 to 108 atoms): 90 to 107 s each on 16 vCPUs (AMD EPYC).", "optB88-vdW single point on a slab in our DFT code, with a search for lower electronic states, 3 runs (84 to 108 atoms): 30 to 72 s each on 16 vCPUs (AMD EPYC).", "RPBE single point on a slab in our DFT code, with a search for lower electronic states, 3 runs (84 to 108 atoms): 37 to 39 s each on 16 vCPUs (AMD EPYC, Intel Xeon)."]}